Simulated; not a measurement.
{"formula": "BaSrTi2O6", "space_group": "I4mm", "property": "lattice thermal conductivity", "of": {"temperature_K": 300}, "method": {"name": "harmonic phonons by finite displacements in r²SCAN", "program": "Our DFT code for the forces and phonopy 4.13 for the interpolation, with our own scripts for the force constants and sums", "known_error": "In our tests of r²SCAN, 11 of 136 crystals with a measured structure had an imaginary mode, and in 7 crystals whose lowest mode was at 20i to 73i cm⁻¹, VASP's lay within 9 cm⁻¹ of it."}, "notes": ["The remaining notes are on the crystal's structure and ground state.", "The gap in r²SCAN is typically 20 to 30% too narrow, by our tests."], "caution": "Some of these results are doubtful; see the notes after them.", "values": {"conductivity_W_per_m_K": null}, "structure": {"cell": {"a": 5.574, "c": 8.021}, "sites": [["Ba", "2a", 0, 0, 0], ["Sr", "2a", 0, 0, 0.4944], ["Ti", "4b", 0, 0.5, 0.2428], ["O", "4b", 0, 0.5, 0.0125], ["O", "8c", 0.2489, 0.2489, 0.2593]], "relaxed_in": "r²SCAN", "starting_structure": "an ordered model of a disordered alloy, made by putting other elements into a structure from the Materials Project or the Crystallography Open Database and relaxing it with the learned potential PET-OMat"}, "ground_state": {"method": "r²SCAN", "program": "our DFT code", "energy_above_hull_meV_per_atom": 10, "magnetic_order": "none"}, "notes_on_the_results": {"notes": ["No conductivity was calculated, since the Boltzmann equation needs every phonon to be real.", "There are imaginary modes at 2 of the 4 wavevectors that were calculated. The lowest calculated mode is 92i cm⁻¹ at Γ. It has 59% of its kinetic energy on O and 38% on Ti, and moves the atoms mostly perpendicular to c. O moves furthest. So the crystal would distort at 0 K, unless zero-point motion prevents it. Heat can make such a structure stable, which harmonic phonons can't show."]}, "run_times": {"this_property": ["Our DFT code, r²SCAN single point, 13 runs (10 atoms, 6×6×6 k-mesh): 12 to 28 s each on 4 vCPUs (AMD EPYC), summing to 4.9 min.", "Our DFT code, r²SCAN single point, 35 runs (20 atoms, 108 k-points): 11 to 22 s each on 16 vCPUs, summing to 9.0 min.", "Our DFT code, r²SCAN DFPT permittivity and Born charges with their ground state (10 atoms, 5×5×5 k-mesh, 5×5×5 k-mesh for the density and further k-points of its own for the field's response): 9 s on 16 vCPUs (AMD EPYC).", "phonopy, phonon spectrum and thermal properties from given force constants (10 atoms): 4 s on 4 vCPUs (AMD EPYC).", "phonopy, phonon density of states from given force constants (10 atoms): 3 s on 4 vCPUs (AMD EPYC).", "Together these used 2.8 vCPU-hours."]}}